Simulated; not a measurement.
{"material": "amorphous Si₀.₇Zr₀.₃O₁.₄₅N₀.₃₆ on monolayer WSe₂", "family": "amorphous insulators on monolayer channels", "design": {"channel": "WSe2", "host": "Si", "guest": "Zr", "share": 0.3, "nitrogen": 0.2}, "what": "one periodic stack of amorphous Si₀.₇Zr₀.₃O₁.₄₅N₀.₃₆ and monolayer WSe₂, with two interfaces", "formula": "W12Zr14H8N18O71Se24Si33", "method": "A stack is periodic, with one perfect trigonal prismatic sheet of 12 formula units between the two faces of a film of the insulator. The film was melted and quenched alone by the learned potential PET-MAD, with every mass set to 25 u, and four hydrogens on each face, which extra anions balance (two H₂O in an oxide). Restraints kept it within 21 Å, the anions apart, and each hydrogen on an anion near its face. That potential, with D3's dispersion, laid the sheet on the film and set the stack's height. Then r²SCAN+rVV10 relaxed its atoms for up to about eight steps at Γ, and r²SCAN at one other k-point lined up the sheet and the film's middle by the potentials at their atoms. The insulator's edges are medians over 6 cells of the glass alone, which PET-MAD quenched and r²SCAN relaxed. They are from PBE0 with 1/ε∞ of exact exchange, in one snapshot of PET-MAD's zero-point and 300 K vibrations. The sheet is cut from the 2H crystal, as r²SCAN+rVV10 relaxes that. Its edges are the free sheet's in HSE06, each moved as spin–orbit coupling moves r²SCAN's. The code is our DFT code, but for the crystal, the spin–orbit shifts and the glass's ε∞, which are VASP's.", "check_against_measurements": {"summary": "This method failed its check, against 20 barriers for holes by photoemission on MoS₂ and WS₂ of one or more layers. A change of insulator was 1.31 eV off (root mean square), where 0.5 was allowed and predicting no change gives 1.28. The values were 1.0 eV off, and the worst, one each of TiO₂ and ZnO, 2.5 eV. Three changes of channel on silica were 0.95 eV off, against 0.57. Six conduction edges by internal photoemission were from 0.4 eV too low to 1.4 eV too high. These figures are from before hydrogen was tethered to the anions in the melt. The channel's gap, which the barrier for electrons subtracts, is unchecked, as are the density, the permittivity and the bonds.", "properties": {}}, "caveats": ["The barriers rest on the dipoles of the film's faces, which the potential and the assumed amount of hydrogen set, and the standard errors leave that out. The potential feels no long-range field, and nothing keeps a film unpolarised. So a stack's barriers are for the film's middle, between faces whose own can differ by 2 eV. An insulator that is grown on a sheet may meet it quite differently, and its screening of the sheet's gap isn't included.", "A stack has a gap if r²SCAN gives it over 0.3 eV at its one k-point. The others are averaged in, and the mean is unsound if they are the majority.", "By our own rule, a cell is partly crystallised if its cations' strongest Bragg peak is over half a perfect crystal's. Glassy ones have 0.15 to 0.4 of it, and some lie between.", "The hybrid's gaps of these glasses can miss those of real films by about 2 eV either way. Silica's is 9.9 eV against a measured 8.9 (Afanas'ev and Stesmans, 2000).", "The quick quench leaves defects in some films, such as molecules of water, or silicon with under four anions."], "against_photoemission": "This very pair wasn't compared. In the check's SiO₂ on multilayer WSe₂, the insulator's conduction edge over the channel's valence edge is 0.41 eV below one group's measured value. Nitrogen moves the valence edge, and this design may miss by another amount.", "this_stack": {"electron_barrier_ev": 1.09, "hole_barrier_ev": 3.635, "r2scan_gap_at_one_k_point_ev": 1.966}, "mean_of_all_stacks": {"electron_barrier_ev": 1.341, "hole_barrier_ev": 3.385, "percent_with_a_gap": 93.75}, "partly_crystallised": false, "strongest_bragg_peak_of_the_cations": 0.275, "closest_pair_across_without_hydrogen": {"atoms": "Se–O", "angstrom": 3.03}, "hydrogens_on_no_anion": 0, "oxygens_with_two_or_more_hydrogens": 0, "silicons_with_under_four_anions": 2, "quench_ps": 13.8, "structure_from_learned_potential": {"lattice_angstrom": [[11.424, 0.0, 0.0], [-5.712, 9.894, 0.0], [0.0, 0.0, 27.267]], "sites_fractional": [["W", 0.1766, 0.686, 0.0637], ["Se", 0.8425, 0.3523, 0.0025], ["Se", 0.8441, 0.354, 0.1247], ["W", 0.3434, 0.0196, 0.0642], ["Se", 0.0098, 0.6862, 0.0026], ["Se", 0.009, 0.6861, 0.1234], ["W", 0.1772, 0.1856, 0.0637], ["Se", 0.8437, 0.8541, 0.005], ["Se", 0.8437, 0.8533, 0.1252], ["W", 0.3434, 0.5195, 0.064], ["Se", 0.0098, 0.1856, 0.0028], ["Se", 0.012, 0.1891, 0.1242], ["W", 0.5097, 0.8526, 0.0646], ["Se", 0.1773, 0.5197, 0.0026], ["Se", 0.1764, 0.5196, 0.1245], ["W", 0.51, 0.3523, 0.0642], ["Se", 0.1776, 0.0194, 0.0026], ["Se", 0.177, 0.0197, 0.1252], ["W", 0.6758, 0.685, 0.0647], ["Se", 0.3438, 0.3526, 0.003], ["Se", 0.343, 0.3525, 0.1249], ["W", 0.8438, 0.0212, 0.0647], ["Se", 0.5106, 0.6866, 0.0034], ["Se", 0.5095, 0.6855, 0.1254], ["W", 0.6762, 0.1867, 0.0642], ["Se", 0.344, 0.8532, 0.0031], ["Se", 0.3422, 0.8518, 0.1254], ["W", 0.842, 0.5189, 0.0636], ["Se", 0.51, 0.1859, 0.0029], ["Se", 0.5097, 0.1858, 0.1254], ["W", 0.0115, 0.854, 0.0639], ["Se", 0.6759, 0.5197, 0.0032], ["Se", 0.6763, 0.5186, 0.1255], ["W", 0.0103, 0.3539, 0.0634], ["Se", 0.6767, 0.0194, 0.0037], ["Se", 0.6765, 0.0204, 0.1255], ["O", 0.6523, 0.5046, 0.8836], ["O", 0.5144, 0.631, 0.865], ["O", 0.7293, 0.6126, 0.7067], ["O", 0.2114, 0.5582, 0.3983], ["O", 0.9526, 0.1692, 0.4203], ["Si", 0.3553, 0.0453, 0.5558], ["N", 0.7838, 0.2748, 0.6064], ["O", 0.8944, 0.0569, 0.2255], ["N", 0.9385, 0.3491, 0.7011], ["O", 0.3669, 0.6669, 0.2284], ["Si", 0.9621, 0.2015, 0.2555], ["Si", 0.655, 0.3816, 0.8561], ["Si", 0.8984, 0.4902, 0.4555], ["Zr", 0.689, 0.921, 0.6612], ["Si", 0.9894, 0.0087, 0.7025], ["Zr", 0.9156, 0.7313, 0.6924], ["O", 0.2836, 0.1612, 0.7837], ["Si", 0.2538, 0.2721, 0.2922], ["N", 0.0686, 0.6295, 0.2257], ["Zr", 0.6687, 0.7204, 0.7451], ["N", 0.1146, 0.6771, 0.3334], ["O", 0.289, 0.7429, 0.623], ["Si", 0.7148, 0.0281, 0.8121], ["O", 0.5132, 0.4187, 0.5016], ["N", 0.8315, 0.8744, 0.6934], ["O", 0.9385, 0.591, 0.4105], ["Zr", 0.103, 0.9495, 0.6025], ["Si", 0.3751, 0.3018, 0.5214], ["Si", 0.1677, 0.374, 0.5517], ["N", 0.2082, 0.5378, 0.2964], ["Si", 0.1291, 0.5385, 0.3475], ["Zr", 0.1783, 0.9642, 0.7965], ["Zr", 0.2429, 0.7315, 0.264], ["O", 0.2879, 0.2927, 0.8647], ["O", 0.981, 0.8179, 0.3677], ["O", 0.2756, 0.0472, 0.8615], ["O", 0.6438, 0.0807, 0.3791], ["O", 0.2977, 0.929, 0.2559], ["O", 0.0235, 0.5556, 0.4957], ["Zr", 0.3588, 0.5678, 0.7276], ["Si", 0.8419, 0.8575, 0.8338], ["O", 0.4104, 0.8333, 0.3984], ["Zr", 0.4986, 0.4927, 0.3591], ["Si", 0.9275, 0.1077, 0.56], ["N", 0.7952, 0.0108, 0.5964], ["O", 0.7459, 0.6885, 0.8145], ["O", 0.885, 0.3422, 0.4432], ["O", 0.2528, 0.2034, 0.4839], ["N", 0.7478, 0.7026, 0.2613], ["Si", 0.1612, 0.5526, 0.5005], ["Si", 0.5004, 0.9551, 0.3575], ["N", 0.4235, 0.8281, 0.8684], ["O", 0.0405, 0.9783, 0.4499], ["Si", 0.0217, 0.505, 0.7327], ["O", 0.7807, 0.4662, 0.2418], ["O", 0.1771, 0.6006, 0.7094], ["O", 0.3018, 0.3651, 0.5544], ["O", 0.2209, 0.4174, 0.7692], ["Si", 0.9413, 0.2484, 0.4673], ["N", 0.6961, 0.7248, 0.3688], ["O", 0.2019, 0.5297, 0.5563], ["Zr", 0.8907, 0.9152, 0.3972], ["O", 0.499, 0.5457, 0.7565], ["O", 0.8341, 0.9954, 0.3427], ["O", 0.5204, 0.1722, 0.2587], ["O", 0.0729, 0.0591, 0.651], ["Si", 0.3776, 0.0702, 0.2856], ["Zr", 0.9471, 0.46, 0.2659], ["O", 0.0312, 0.0463, 0.5437], ["O", 0.9772, 0.3996, 0.3449], ["Si", 0.6369, 0.4856, 0.4627], ["N", 0.7867, 0.3742, 0.8469], ["Si", 0.1291, 0.0521, 0.4948], ["O", 0.5653, 0.9873, 0.7902], ["O", 0.0474, 0.5088, 0.627], ["O", 0.9978, 0.3382, 0.226], ["O", 0.2928, 0.8757, 0.7863], ["O", 0.5403, 0.8836, 0.3142], ["Si", 0.8835, 0.1924, 0.727], ["Si", 0.4011, 0.6734, 0.8544], ["N", 0.7788, 0.797, 0.8913], ["O", 0.5065, 0.2716, 0.8417], ["O", 0.9883, 0.296, 0.8584], ["O", 0.2932, 0.673, 0.4769], ["O", 0.0608, 0.9271, 0.7297], ["O", 0.7489, 0.0824, 0.7012], ["N", 0.4618, 0.985, 0.5505], ["O", 0.3123, 0.3428, 0.3451], ["O", 0.5959, 0.4557, 0.3054], ["O", 0.2019, 0.9798, 0.5265], ["O", 0.5769, 0.424, 0.4103], ["O", 0.9606, 0.6019, 0.725], ["O", 0.295, 0.5233, 0.6549], ["Si", 0.7398, 0.5536, 0.2794], ["Zr", 0.8355, 0.1753, 0.361], ["Si", 0.8954, 0.335, 0.8253], ["O", 0.1051, 0.3735, 0.492], ["O", 0.414, 0.2061, 0.553], ["O", 0.7364, 0.8787, 0.444], ["O", 0.4039, 0.7134, 0.7935], ["Si", 0.344, 0.5496, 0.2675], ["Si", 0.6374, 0.7225, 0.4281], ["O", 0.7579, 0.458, 0.4806], ["Si", 0.3566, 0.6809, 0.4204], ["Si", 0.9151, 0.3637, 0.6395], ["N", 0.8547, 0.1542, 0.5154], ["N", 0.7224, 0.0743, 0.8715], ["Si", 0.6624, 0.6467, 0.8681], ["Si", 0.3407, 0.1989, 0.8403], ["O", 0.089, 0.2078, 0.2865], ["O", 0.0078, 0.4554, 0.7893], ["Si", 0.3916, 0.9017, 0.6078], ["N", 0.7635, 0.917, 0.7973], ["O", 0.5382, 0.9529, 0.6332], ["O", 0.8261, 0.1913, 0.7853], ["O", 0.8578, 0.5783, 0.3204], ["O", 0.0476, 0.2586, 0.5838], ["Si", 0.9785, 0.6784, 0.3581], ["Zr", 0.6667, 0.801, 0.3074], ["Si", 0.2053, 0.5943, 0.6475], ["O", 0.2902, 0.151, 0.2865], ["O", 0.4102, 0.0224, 0.3391], ["O", 0.6945, 0.646, 0.4647], ["O", 0.5432, 0.7565, 0.7017], ["Si", 0.4177, 0.8663, 0.8073], ["N", 0.2918, 0.9771, 0.6137], ["O", 0.2601, 0.5471, 0.8701], ["O", 0.8385, 0.1911, 0.2891], ["O", 0.9933, 0.1406, 0.7291], ["O", 0.9984, 0.9095, 0.8276], ["O", 0.4779, 0.6166, 0.3043], ["N", 0.4687, 0.6279, 0.4207], ["O", 0.3204, 0.3985, 0.252], ["Zr", 0.1817, 0.3712, 0.8373], ["Zr", 0.6848, 0.1018, 0.569], ["O", 0.9803, 0.7677, 0.6233], ["H", 0.5609, 0.2671, 0.2665], ["H", 0.9558, 0.0241, 0.2193], ["H", 0.7823, 0.733, 0.2266], ["H", 0.0232, 0.682, 0.2144], ["H", 0.3968, 0.8584, 0.899], ["H", 0.6378, 0.0257, 0.8919], ["H", 0.7834, 0.8441, 0.923], ["H", 0.807, 0.1112, 0.8919]]}, "structure_after_r2scan": {"lattice_angstrom": [[11.424, 0.0, 0.0], [-5.712, 9.894, 0.0], [0.0, 0.0, 27.267]], "sites_fractional": [["W", 0.2822, 0.7987, 0.0553], ["Se", 0.9492, 0.4657, 0.9937], ["Se", 0.9481, 0.4645, 0.1167], ["W", 0.4488, 0.1326, 0.0551], ["Se", 0.1157, 0.798, 0.9936], ["Se", 0.1162, 0.8, 0.1162], ["W", 0.2822, 0.2989, 0.0555], ["Se", 0.9491, 0.9664, 0.994], ["Se", 0.9503, 0.9647, 0.1156], ["W", 0.4476, 0.6314, 0.0563], ["Se", 0.1157, 0.2989, 0.994], ["Se", 0.1157, 0.299, 0.1171], ["W", 0.6155, 0.9665, 0.056], ["Se", 0.2822, 0.6316, 0.9944], ["Se", 0.2804, 0.6316, 0.1169], ["W", 0.6147, 0.4649, 0.0557], ["Se", 0.283, 0.1334, 0.9936], ["Se", 0.282, 0.1317, 0.1165], ["W", 0.7818, 0.7984, 0.0555], ["Se", 0.4485, 0.466, 0.9944], ["Se", 0.4483, 0.4649, 0.1174], ["W", 0.9493, 0.1328, 0.0556], ["Se", 0.6127, 0.7986, 0.9955], ["Se", 0.6156, 0.7992, 0.1173], ["W", 0.7819, 0.2995, 0.055], ["Se", 0.4494, 0.966, 0.9942], ["Se", 0.4482, 0.9659, 0.1169], ["W", 0.9495, 0.6317, 0.0554], ["Se", 0.6153, 0.2995, 0.9935], ["Se", 0.6151, 0.2983, 0.1168], ["W", 0.1167, 0.9657, 0.0545], ["Se", 0.7822, 0.631, 0.995], ["Se", 0.7823, 0.6319, 0.1169], ["W", 0.1148, 0.465, 0.0554], ["Se", 0.7828, 0.1325, 0.9946], ["Se", 0.7827, 0.1339, 0.1168], ["O", 0.628, 0.4766, 0.8883], ["O", 0.4918, 0.6025, 0.8683], ["O", 0.7049, 0.5833, 0.7113], ["O", 0.1792, 0.5358, 0.3979], ["O", 0.9242, 0.1402, 0.4216], ["Si", 0.3252, 0.0154, 0.5597], ["N", 0.7572, 0.2462, 0.6095], ["O", 0.9099, 0.074, 0.2113], ["N", 0.9131, 0.3171, 0.7046], ["O", 0.3506, 0.644, 0.2292], ["Si", 0.9411, 0.1879, 0.2535], ["Si", 0.6296, 0.347, 0.8664], ["Si", 0.8713, 0.4632, 0.4564], ["Zr", 0.6623, 0.8897, 0.6639], ["Si", 0.9632, 0.9782, 0.7062], ["Zr", 0.8898, 0.6998, 0.6962], ["O", 0.2672, 0.1295, 0.7902], ["Si", 0.227, 0.2477, 0.2927], ["N", 0.0597, 0.6233, 0.2215], ["Zr", 0.6419, 0.6899, 0.7489], ["N", 0.071, 0.6339, 0.3283], ["O", 0.2646, 0.7137, 0.6285], ["Si", 0.6843, 0.9949, 0.8152], ["O", 0.4841, 0.3773, 0.502], ["N", 0.8048, 0.844, 0.6974], ["O", 0.9087, 0.5589, 0.41], ["Zr", 0.0726, 0.9181, 0.6059], ["Si", 0.344, 0.2705, 0.5235], ["Si", 0.1404, 0.3485, 0.5523], ["N", 0.1893, 0.5168, 0.2964], ["Si", 0.0988, 0.5043, 0.3458], ["Zr", 0.1537, 0.9319, 0.8002], ["Zr", 0.2289, 0.7112, 0.2635], ["O", 0.2584, 0.2519, 0.8712], ["O", 0.9554, 0.7877, 0.3683], ["O", 0.2452, 0.0049, 0.8663], ["O", 0.6204, 0.0529, 0.379], ["O", 0.2785, 0.907, 0.2574], ["O", 0.9977, 0.5327, 0.496], ["Zr", 0.3313, 0.5317, 0.7322], ["Si", 0.817, 0.8305, 0.837], ["O", 0.3827, 0.8089, 0.3997], ["Zr", 0.4718, 0.4643, 0.3595], ["Si", 0.9021, 0.08, 0.5624], ["N", 0.77, 0.9845, 0.5997], ["O", 0.7225, 0.6606, 0.8183], ["O", 0.8564, 0.3147, 0.4463], ["O", 0.2197, 0.1699, 0.4871], ["N", 0.7213, 0.6878, 0.2629], ["Si", 0.1333, 0.5259, 0.5011], ["Si", 0.4736, 0.9304, 0.3586], ["N", 0.3925, 0.7931, 0.8709], ["O", 0.0068, 0.939, 0.4543], ["Si", 0.9951, 0.4722, 0.7368], ["O", 0.7599, 0.4648, 0.2371], ["O", 0.1513, 0.5681, 0.7144], ["O", 0.2778, 0.3448, 0.5542], ["O", 0.196, 0.3841, 0.7753], ["Si", 0.9106, 0.2178, 0.4683], ["N", 0.6692, 0.693, 0.3715], ["O", 0.1719, 0.5033, 0.5575], ["Zr", 0.861, 0.8797, 0.3992], ["O", 0.4738, 0.5133, 0.7606], ["O", 0.8089, 0.9596, 0.3446], ["O", 0.496, 0.1527, 0.2619], ["O", 0.0459, 0.0301, 0.6545], ["Si", 0.3523, 0.0476, 0.2875], ["Zr", 0.9264, 0.4665, 0.2641], ["O", 0.0023, 0.0138, 0.5472], ["O", 0.9508, 0.3623, 0.3443], ["Si", 0.6085, 0.4563, 0.4638], ["N", 0.7622, 0.3433, 0.8532], ["Si", 0.0984, 0.0173, 0.4979], ["O", 0.5351, 0.9522, 0.7925], ["O", 0.0221, 0.4796, 0.6314], ["O", 0.9604, 0.3272, 0.2315], ["O", 0.2636, 0.839, 0.7878], ["O", 0.5061, 0.8542, 0.3148], ["Si", 0.8561, 0.1604, 0.7309], ["Si", 0.3746, 0.6396, 0.8584], ["N", 0.7573, 0.7707, 0.8946], ["O", 0.4803, 0.2315, 0.8547], ["O", 0.9597, 0.26, 0.8618], ["O", 0.2662, 0.6448, 0.4775], ["O", 0.0358, 0.8968, 0.7324], ["O", 0.7226, 0.0508, 0.7043], ["N", 0.4349, 0.9584, 0.5551], ["O", 0.2843, 0.3165, 0.346], ["O", 0.5658, 0.4314, 0.3032], ["O", 0.1731, 0.9468, 0.5296], ["O", 0.5538, 0.398, 0.4105], ["O", 0.935, 0.5697, 0.728], ["O", 0.267, 0.4904, 0.6588], ["Si", 0.7091, 0.5357, 0.278], ["Zr", 0.8126, 0.1444, 0.358], ["Si", 0.868, 0.3027, 0.8298], ["O", 0.0765, 0.3461, 0.4932], ["O", 0.3758, 0.1748, 0.5585], ["O", 0.7059, 0.8485, 0.4452], ["O", 0.3753, 0.6773, 0.7969], ["Si", 0.3231, 0.5248, 0.268], ["Si", 0.605, 0.6922, 0.4297], ["O", 0.7331, 0.4356, 0.4823], ["Si", 0.3264, 0.6539, 0.4201], ["Si", 0.8881, 0.3347, 0.6432], ["N", 0.8288, 0.1246, 0.5178], ["N", 0.6898, 0.0405, 0.8742], ["Si", 0.6402, 0.6186, 0.8725], ["Si", 0.3157, 0.1603, 0.8483], ["O", 0.0641, 0.1915, 0.2869], ["O", 0.9788, 0.4225, 0.7932], ["Si", 0.3645, 0.8727, 0.6119], ["N", 0.736, 0.8866, 0.8001], ["O", 0.5128, 0.9232, 0.6362], ["O", 0.7972, 0.16, 0.7888], ["O", 0.8206, 0.5492, 0.3206], ["O", 0.0245, 0.2308, 0.5852], ["Si", 0.9456, 0.6454, 0.3577], ["Zr", 0.6373, 0.7747, 0.3108], ["Si", 0.1797, 0.5643, 0.6522], ["O", 0.2607, 0.1242, 0.2878], ["O", 0.3842, 0.9999, 0.3414], ["O", 0.6567, 0.6144, 0.4682], ["O", 0.5164, 0.7231, 0.7051], ["Si", 0.388, 0.8304, 0.81], ["N", 0.2612, 0.9439, 0.6171], ["O", 0.2353, 0.5108, 0.8739], ["O", 0.8058, 0.1356, 0.2872], ["O", 0.9666, 0.1091, 0.7338], ["O", 0.9742, 0.8882, 0.8294], ["O", 0.4529, 0.5901, 0.3066], ["N", 0.4373, 0.5994, 0.4202], ["O", 0.2983, 0.3736, 0.2523], ["Zr", 0.1543, 0.3324, 0.8434], ["Zr", 0.6586, 0.073, 0.572], ["O", 0.9504, 0.7376, 0.6267], ["H", 0.5283, 0.2478, 0.267], ["H", 0.9674, 0.0351, 0.2131], ["H", 0.7622, 0.725, 0.2294], ["H", 0.0242, 0.6808, 0.2059], ["H", 0.3699, 0.8276, 0.9015], ["H", 0.6049, 0.9954, 0.8948], ["H", 0.7606, 0.8197, 0.9257], ["H", 0.774, 0.0816, 0.8951]]}, "definitions": "The barrier for holes is the channel's valence edge less the insulator's, and that for electrons is the insulator's conduction edge less the channel's. By our own rule, the glass's valence edge passes over one filled level for every 20 anions, which in oxides usually puts it 0.2 to 0.7 eV under the highest, and with nitrogen can put it further. Its conduction edge passes over up to as many empty levels that are spread over fewer than ten atoms.", "run_times": ["r²SCAN and HSE06 on the channel in our DFT code, 2 runs (3 to 12 atoms): 24 to 45 s each on 16 vCPUs (AMD EPYC, Intel Xeon).", "melt, quench and vibrations of the glass with PET-MAD, 6 runs (113 atoms): 938 to 1,040 s each on 4 vCPUs (Intel Xeon).", "r²SCAN relaxation of the glass in our DFT code, 6 runs (113 atoms): 189 to 367 s each on 16 vCPUs (AMD EPYC).", "levels of the glass in our DFT code, once with HSE06 and twice with dielectric-dependent PBE0, 6 runs (113 atoms): 261 to 456 s each on 16 vCPUs (AMD EPYC, Intel Xeon).", "melt and quench of the film with PET-MAD, 16 runs (144 atoms): 1,112 to 2,999 s each on 4 vCPUs (AMD EPYC, Intel Xeon).", "relaxation of the sheet on the film with PET-MAD and D3, 16 runs (180 atoms): 383 to 967 s each on 4 vCPUs (AMD EPYC, Intel Xeon).", "r²SCAN+rVV10 relaxation of the stack in our DFT code, 16 runs (180 atoms): 77 to 222 s each on 16 vCPUs (AMD EPYC, Intel Xeon)."]}